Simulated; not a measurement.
{"formula": "SrMg4Ag2", "space_group": "P4_2/mnm", "property": "surface energy and work function", "of": {"face": "(1 0 0)", "terminations": ["Mg, with Mg at 0.57 Å and Ag at 1.12 Å beneath it as cut", "Sr, with Mg at 0.77 Å beneath it as cut"]}, "method": {"name": "r²SCAN on a slab", "program": "dft", "known_error": "In our r²SCAN tests, work functions were 0.2 eV too low on average and up to 0.7 (37 faces of 16 crystals), and five elements' mean surface energies within 21% of measurement; compounds' are untested."}, "notes": ["The surface stress is rough: in our test on one face of a metal, it went from 0.8 to 1.9 N/m with the mesh and the thickness.", "The cut breaks 15.3 Mg–Mg (3.09 to 3.17 Å), 15.3 Sr–Mg (3.74 to 3.79 Å), 7.7 Sr–Ag (3.36 to 3.52 Å) and 5.1 Mg–Ag (2.85 Å) bonds per nm², for the two new faces together.", "The slab's two sides differ, so its energy and stress are their means, and any pair of numbers is in the order of the terminations.", "The slab is bare and stoichiometric. A learned potential (PET-OMat) chose its cut and starting positions, from which r²SCAN relaxed it, with its middle held. A reconstruction may have been missed, and no other thickness was tried."], "structure": {"cell": {"a": 8.518, "c": 4.593}, "sites": [["Sr", "2a", 0, 0, 0], ["Mg", "8i", 0.1571, 0.5901, 0], ["Ag", "4f", 0.2786, 0.2786, 0]], "relaxed_in": "r²SCAN", "starting_structure": "a calculated one from the Alexandria database", "slab": {"atoms": 28, "thickness_A": 17.0, "surface_cell": {"a": 4.59, "b": 8.52, "gamma": 90.0}}}, "values": {"mean_surface_energy_J_per_m2": 0.81, "work_function_eV": [3.45, 2.62], "mean_tensile_surface_stress_averaged_over_directions_N_per_m": 0.3, "outer_atoms_move_out_from_slab_middle_A": [{"Mg": -0.23}, {"Sr": -0.22}]}, "ground_state": {"method": "r²SCAN", "program": "dft", "energy_above_hull_meV_per_atom": 0, "magnetic_order": "none"}, "notes_on_the_results": {"notes": ["Another cut of this face gives 0.81 J/m²."]}, "run_times": {"this_property": ["The learned potential PET-OMat, first guess at the structure, which DFT may not use (14 atoms): 8 s on 4 vCPUs (Intel Xeon).", "The learned potential PET-OMat, screening and relaxations of candidate slabs, 4 runs: from 54 s (at most 112 atoms, 1 face) to 5.3 min (at most 112 atoms, 11 faces) on 16 vCPUs (AMD EPYC), summing to 9.2 min.", "r²SCAN relaxation in a fixed cell, 6 runs (cell with vacuum, 4 steps): from 21 s (28 atoms, 24 k-points) to 1.9 min (56 atoms, 16 k-points) on 16 vCPUs, summing to 6.7 min.", "r²SCAN single point, 11 runs: from 20 s (14 atoms, 672 k-points) to 90 s (56 atoms, 36 k-points, cell with vacuum) on 16 vCPUs, summing to 9.5 min.", "Together these used 6.8 vCPU-hours.", "These runs were for 6 cuts of its faces together."]}}